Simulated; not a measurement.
{"material": "amorphous In₅₅Zn₂₄Sn₂₁ oxide", "nominal_atomic_percent": {"In": 22.13, "O": 59.76, "Sn": 8.45, "Zn": 9.66}, "how_its_cells_were_made": "The learned potential PET-MAD-S 1.6 cooled 6 melts of about 99 atoms (starting temperature 3300 to 4200 K) at 73 to 93 K/ps, with its pressure corrected to DFT's, to 45% of their starting temperature, and then to 300 K in a few ps. VASP, in r²SCAN+rVV10 without spin, then relaxed each glass's atoms and volume at 0 K. Springs kept the hot anions from pairing. So fast a quench leaves more disorder than a real glass has, and the composition may really crystallise or unmix.", "cell": "Number 5 of 6. One cell's values scatter about the glass's.", "atoms_in_the_cell": {"In": 22, "O": 59, "Sn": 8, "Zn": 10}, "structure": {"method": "A learned potential's quench, last relaxed in r²SCAN+rVV10 by our DFT code.", "cubic_cell_side_angstrom": 10.931, "positions_angstrom": {"In": [[10.47, 5.21, 8.78], [0.15, 4.2, 5.41], [1.81, 10.05, 6.44], [0.41, 5.51, 2.12], [5.13, 6.02, 5.65], [10.8, 7.49, 6.45], [5.46, 2.99, 3.15], [0.35, 0.97, 3.45], [8.77, 2.28, 8.34], [10.92, 2.48, 0.16], [3.31, 1.94, 5.91], [2.64, 4.76, 8.27], [6.13, 0.14, 5.85], [4.43, 5.96, 0.64], [2.02, 6.7, 4.29], [7.13, 5.64, 8.79], [7.6, 7.97, 0.9], [4.93, 3.16, 10.89], [4.9, 10.84, 0.88], [5.33, 8.33, 3.4], [6.69, 3.2, 6.18], [8.49, 2.39, 3.74]], "O": [[6.98, 3.51, 8.28], [2.24, 6.17, 0.97], [5.15, 1.89, 6.91], [4.49, 1.36, 9.88], [10.44, 2.55, 4.35], [10.12, 5.45, 3.92], [2.32, 0.84, 7.73], [0.69, 7.43, 2.76], [6.77, 6.83, 4.27], [10.04, 3.85, 7.28], [8.83, 5.53, 9.99], [4.0, 6.95, 4.14], [0.61, 10.15, 2.38], [2.04, 3.4, 6.74], [3.66, 2.04, 3.76], [4.24, 4.07, 1.78], [9.61, 7.01, 8.01], [3.89, 7.53, 10.11], [1.74, 0.61, 4.95], [6.36, 4.83, 10.8], [4.28, 9.94, 2.62], [7.47, 3.91, 2.48], [7.82, 9.55, 7.23], [0.47, 8.66, 10.58], [6.83, 9.53, 4.47], [9.25, 7.8, 5.01], [2.82, 9.01, 8.08], [5.71, 7.35, 1.58], [8.76, 8.94, 10.24], [5.23, 9.96, 8.56], [7.08, 6.09, 6.76], [4.09, 6.08, 7.48], [5.89, 1.76, 1.24], [10.89, 9.42, 7.3], [1.69, 4.66, 3.6], [1.17, 5.94, 6.08], [1.43, 1.92, 1.74], [10.23, 4.13, 1.2], [5.17, 4.08, 5.01], [8.15, 4.07, 5.02], [8.47, 6.24, 1.74], [8.72, 2.71, 10.57], [4.07, 10.69, 5.68], [6.63, 9.88, 0.36], [3.07, 10.26, 10.89], [6.44, 7.65, 9.16], [7.46, 0.72, 9.41], [10.3, 1.05, 7.86], [0.83, 3.52, 9.45], [10.86, 0.47, 10.78], [3.83, 4.55, 9.93], [8.98, 9.02, 2.19], [9.78, 10.55, 4.54], [6.6, 1.59, 4.23], [1.18, 8.58, 5.02], [7.83, 1.31, 6.55], [1.34, 6.3, 8.92], [8.75, 0.98, 2.18], [5.42, 8.16, 6.33]], "Sn": [[10.52, 8.84, 3.61], [4.6, 7.93, 8.19], [7.45, 7.98, 5.98], [8.19, 5.57, 3.68], [7.16, 9.65, 9.23], [1.95, 7.46, 10.43], [8.26, 4.47, 0.64], [3.43, 10.78, 9.0]], "Zn": [[1.54, 0.02, 0.83], [5.96, 1.71, 8.62], [10.04, 9.89, 0.69], [3.37, 0.06, 3.87], [7.75, 1.15, 0.49], [9.48, 10.81, 6.55], [8.1, 10.47, 3.32], [0.81, 2.26, 7.89], [2.57, 3.26, 2.63], [10.25, 8.63, 8.99]]}}, "density": {"method": "The volume that VASP's r²SCAN+rVV10 gave after the learned potential's quench.", "known_error": "It was 4% from the measured density (root mean square) in 45 oxide glasses and dense films.", "g_per_cm3": 6.45}, "thermal_conductivity": {"method": "Calculated by the harmonic theory of Allen and Feldman, in r²SCAN+rVV10 without spin, by our plane-wave PAW DFT code. That relaxed the cell's atoms again at its volume, to 0.003 eV/Å, and found its force constants by perturbation theory, at 500 eV and Γ. They were interpolated to 4×4×4 wavevectors, with the long-ranged forces of the Born charges. A mode's diffusivity sums its couplings to the others by the heat flux, and we gave that sum's delta function a Gaussian's standard deviation of 1 meV, which is four spacings of the lower half of the modes. The modes have Bose–Einstein statistics, and the structure is frozen at every temperature. Anharmonicity, the long free paths of sound waves, any electrons' heat and a film's interfaces are left out.", "known_error": "It usually reads low, and it failed its check on films. For about 55 bulk oxide glasses at room temperature, it gave a median 0.8 of the measured value, and 0.65 to 1.1 for eight in ten. About a quarter of those were measured as diffusivities, which we multiplied by our own heat capacities. For 19 oxide and nitride films the median was 0.8 too, but that range was 0.5 to 1.6, and it predicted the changes between one laboratory's films no better than assuming none. In–Zn and In–Ga–Zn oxides read 0.45 to 0.75, and no oxide of Hf or Zr could be checked. Other temperatures are nearly unchecked, and the cold values can be much lower still, as Si₃N₄'s was at 100 K.", "at_300_k_w_per_m_k": 0.72, "along_x_y_and_z_at_300_k_w_per_m_k": [0.693, 0.741, 0.727], "by_temperature_w_per_m_k": {"100 K": 0.419, "150 K": 0.542, "200 K": 0.625, "250 K": 0.682, "300 K": 0.72, "400 K": 0.767, "500 K": 0.792, "600 K": 0.807}}, "dielectric_response": {"method": "Perturbation theory in r²SCAN+rVV10 by our DFT code, on a shifted 2×2×2 mesh, with the ions' part from the harmonic modes at Γ. One soft mode can dominate that part in a cell.", "known_error": "These weren't themselves checked against measurements. In 356 oxide cells both constants were a median 2% above those of a method in VASP, whose static constant erred by about 25% against measured oxides. That one was 1.6 to 1.8 times too high for five of nine films with much La or Zr, and only 0.4 to 0.6 of the four highest measured constants, those of Nb₂O₅, SrTa₂O₆, LaLuO₃ and a bismuth borate.", "electronic_dielectric_constant": 4.45, "static_dielectric_constant": 15.0, "mean_born_charges_e": {"In": 3.23, "O": -2.11, "Sn": 3.96, "Zn": 2.15}}, "run_times": ["r²SCAN+rVV10 relaxation, perturbation theory with a field and Allen–Feldman sums in our DFT code (99 atoms): 771 s on 16 vCPUs (AMD EPYC)."]}